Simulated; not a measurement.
{"film": "amorphous In–Zn oxide (In:Zn = 2:1)", "defect": "a doubly ionised oxygen vacancy", "series": "Oxygen vacancies in whole cells of amorphous In–Ga–Zn oxides, from film to film", "method": "Plane-wave PAW DFT in our DFT code, at the one k-point (¼, ¼, ¼) and at the film's own fixed lattice. r²SCAN found the structures, with the middle of a smooth cutoff at 330 eV in the searches and then at 540 eV. HSE06, DD-PBE0 and HISS are single points at those structures, at 510 eV. DD-PBE0 has 1/ε∞ = 0.246 of exact exchange, by the film's calculated ε∞, and HISS is a double range-separated hybrid. An even number of electrons was relaxed without spin, and then tested for a lower magnetic state in r²SCAN, but not in the hybrids. \"HSE06, relaxed\" has each structure converged again in HSE06. The search alone was at the k-point (½, ½, ½). A site is named by the metals about its O in the perfect film. A vacancy's site is the O's place that is left over when all O are matched to those by the least movement. The vacancy was relaxed at every O, and again with each near O halfway into it. Further starts came from a learned potential, which relaxed nine hard shakes at every O, and annealed the 16 lowest sites for 16 ps at up to 900 K. The neutral vacancy was relaxed at every O and about the lowest ionised forms, with metals drawn together, but had no anneal of its own, which may raise the level. A neutral form counts only if it keeps its electrons, though one that gives them to the conduction band may lie lower. A minimum or a hop wasn't kept if its atoms that move over 0.5 Å (16 or more, for a neutral form) form a chain across the cell, and so join their own images. A glass can relax for good when it's disturbed. So at low or limiting minima the defect was undone and the film relaxed, and any gain of over 0.05 eV was added back there, and at each minimum that is nearer to that film than to the first. That test can miss a gain, so a low site may still owe some of its depth to one. It can also find a gain that a form hadn't taken, which puts that form too high. A vacancy's O was put back in its own place and in other holes, 24 of them for the lowest sites. A minimum's chain across the cell was counted from the first film. But once the search had ended, up to two refused minima of charge +2 were tested further, if they lay over 0.05 eV under the lowest and had no chain as counted from a film that had relaxed for good. Each was kept if it stayed that low after more tests for a gain, and also after allowing for its change against plain vacancies in a cell four times as large. A gain that those tests found was also added back at any kept minimum that is nearer to its film than to every earlier one. The table's energies are r²SCAN single points at 540 eV on the search's structures. An O's lowest minimum may also be one that the search for hops came upon, and the low sites were searched hardest. The cell's lowest were relaxed again at 540 eV. A linear fit of ours, of the hybrids' energies to interatomic distances, then picked any further minima of charge +2 that a hybrid might put under the lowest, and up to three of those were converged too. One was passed over if it lay in another relaxed film, or if its own or a neighbour's undoing showed a gain in r²SCAN, or by that fit one of over half its depth in a hybrid. No value is the fit's. A formation energy has the Fermi level at the same method's conduction edge, with the atoms at rest, counts O from ½O₂ and H from ½H₂, and has Kumagai and Oba's correction for a charge's images, as the mean over the cell's converged structures at that charge. The level is the Fermi level at which the lowest forms that were found at the two charges tie, wherever they lie in the cell. It's counted from that edge, so one in the gap is negative. Lengths, charges and harmonic wavenumbers are r²SCAN's. In, Ga and Zn count as bonded to O within 2.65, 2.35 and 2.5 Å, and to H within 2.45, 2.2 and 2.25. A bond to O is broken or made if it passes that by 0.15 Å on both sides.", "film's_making": "The film is modelled by 8 cubic, periodic and stoichiometric cells of 168 atoms, with no surface and no hydrogen of their own. A learned potential cooled each from a melt, at 30 K/ps from 1,900 to 700 K, at no pressure. Most compositions were cooled more slowly, but those like this one then tend to crystallise. r²SCAN relaxed the cells to zero pressure, though a cube keeps a shear stress of about 1 GPa, and aged them: it put a vacancy (neutral, and +2) or a proton at each O, or a hydride beside each metal atom, relaxed, undid that and relaxed again, and kept any form that was over 0.04 eV lower with no O–O or metal–metal bond. A wider search can still find lower ones. A sputtered or ALD film isn't made so, and its structure may differ.", "known_errors": "In six cells of different compositions, r²SCAN's search for the ionised vacancy went on with more starts at every O, about 65% more hops and a longer anneal at 1,000 K, which lowered the lowest site in two, by 0.05 and 0.15 eV (2 and 10% of the long-range barrier). None of those cells was of lowered density. A minimum that is nearer to several relaxed films than to the first takes the greatest of their gains, which may be too much. At the search's own sites every method takes r²SCAN's gain, which the lowest has in about a third of the cells. Some of a site's depth in a hybrid may be a gain of the film's that r²SCAN lacks. The remaining tests were of defects at single sites in such films. Forms in five compositions were relaxed again in cells eight times as large, in r²SCAN at the lower cutoff and with no new search. Some bare vacancies then gave their electrons to the band, and fell by 0.4 to 1.5 eV (30% of r²SCAN's gap or more), so the small cell can hold forms that a film wouldn't. They were all three neutral ones whose filled level lay within 0.3 eV of the conduction edge, three of 13 from there to 0.7, and seven of nine at +1 within 0.6, but none of 13 deeper forms. With electrons kept at the defect, 39 levels moved by 0.05 eV (root mean square; 4% of that gap), and 81 formation energies by 0.06, but 20 others, in which more than five atoms move over 0.5 Å, by 0.18 (15%). At the same structures, 16 r²SCAN levels differed in VASP by 0.04 eV, and 40 formation energies by 0.07 (root mean squares; 3 and 5% of the gap). From each method's conduction edge, 29 levels lay on average 0.57 eV higher in r²SCAN than in the RPA with G₀W₀'s edge, and 0.40 higher in HSE06 (19 and 14% of G₀W₀'s gap). DD-PBE0's and HISS's differed from the RPA's by 2 and 5% of it (root mean squares), though their gaps are 17% wider.", "lab_check": "We found no measured thermodynamic level or formation energy of this defect in an amorphous film, so those and their trends with composition are unchecked. In crystalline ZnO, each method makes the vacancy deep, with no stable +1 charge, as is observed. Its filled level's depth there was 32% (1.0 eV) less than its absorption peak's energy in HSE06, which misses our bar of 0.8 eV, and 9 to 11% less in DD-PBE0 and HISS. With no bar set, 53 neutral vacancies' filled levels in amorphous InGaZnO₄ were compared with the mean optical depths of states in two sorts of transistor, which were put down to vacancies only by comparison with DFT. On average HSE06's were 17 and 31% too shallow, DD-PBE0's 36 and 13% too deep, and HISS's within 15%. HSE06's gap of amorphous InGaZnO₄ is 21% under measured ones, and DD-PBE0's and HISS's are 8 to 9% over.", "cell": {"name": "cell 2", "atoms": "In48 Zn24 O96", "side_Å": 13.0, "film's_density_g/cm³": 6.48, "defects_per_cm³": "5e+20"}, "table_in_r²SCAN": {"columns": "the O that was taken out and its metals; after a plain relaxation, the O whose place is vacant, the furthest move of an atom in Å and the energy; and the energy of the lowest minimum that was found with the first O's place vacant. Energies are in eV, over the table's lowest.", "rows": ["72 In3Zn 72 0.9 2.23 2.23", "73 In3Zn 73 0.7 1.37 1.37", "74 InZn2 145 1.7 0.25 0.72", "75 In3Zn 109 2.6 0.10 none", "76 In3Zn 160 2.0 0.77 1.09", "77 In3 77 1.1 1.49 1.49", "78 In2Zn2 78 1.0 0.91 0.72", "79 In4 79 0.5 3.10 3.09", "80 In3Zn 80 0.6 2.97 2.56", "81 In3 81 1.2 1.82 1.82", "82 In2Zn 82 1.1 1.05 1.05", "83 In3 83 1.0 1.61 1.15", "84 In3Zn 84 1.1 0.63 0.49", "85 InZn2 157 2.0 1.33 none", "86 In4 130 2.4 0.84 2.51", "87 In2Zn2 84 2.9 0.94 none", "88 In3Zn 88 0.9 2.49 2.49", "89 In3 167 1.6 1.74 none", "90 In4 90 1.0 0.59 0.38", "91 In3Zn 91 1.8 1.73 1.73", "92 In2Zn 118 1.9 1.20 0.95", "93 In4 93 1.3 0.64 0.27", "94 In3Zn 94 1.4 1.36 1.36", "95 In3Zn 95 0.7 1.61 1.38", "96 In4 105 1.8 1.11 none", "97 In3Zn 109 2.5 0.10 1.19", "99 InZn3 99 1.4 1.40 1.40", "100 In4 100 1.1 1.41 1.39", "101 In3 101 1.6 1.49 1.49", "102 In5 102 0.3 2.11 2.05", "103 In2Zn2 103 0.8 1.17 1.17", "104 InZn3 133 1.9 1.59 2.79", "106 In2Zn 106 0.6 1.97 1.97", "107 In3Zn 107 0.8 2.05 2.05", "108 In4 108 0.6 2.60 2.60", "109 InZn2 109 0.8 0.10 0.00", "110 In4 110 0.9 1.63 1.63", "111 In4 111 1.5 0.28 0.28", "112 In2Zn2 112 0.8 1.04 0.75", "113 In2Zn2 113 0.8 1.34 1.16", "114 In3Zn 114 1.1 1.33 1.14", "115 InZn3 115 0.3 1.30 1.30", "116 In3 116 1.3 1.03 0.36", "117 In2Zn2 117 0.7 1.26 1.26", "118 In4 118 0.9 1.20 1.20", "119 In4 119 0.5 1.90 1.87", "120 InZn3 120 0.9 1.86 1.86", "121 In3Zn 121 1.1 2.32 2.32", "122 In3Zn 122 0.9 1.16 0.98", "123 In2Zn 123 0.6 1.76 1.74", "124 InZn3 124 0.8 2.15 1.93", "125 In3Zn 125 1.0 3.09 2.97", "126 In2Zn2 126 1.0 1.37 1.37", "127 In2Zn2 127 0.8 1.14 1.14", "128 In3 128 0.5 1.66 1.52", "129 In3Zn 129 0.7 1.73 1.73", "130 In4 130 0.6 0.84 0.65", "131 In3 93 1.9 0.60 1.18", "132 In2Zn2 132 0.9 2.44 2.19", "133 InZn3 133 1.2 1.34 1.28", "134 In2Zn2 134 0.7 2.25 2.25", "135 In2Zn 135 1.1 0.74 0.74", "136 In4 136 0.8 1.99 1.99", "137 In2Zn2 137 0.5 1.25 1.25", "138 In4 138 1.2 0.46 0.21", "139 In2Zn 139 0.8 1.11 0.65", "140 In3Zn 140 0.4 2.13 2.10", "141 In2Zn 141 1.4 0.71 0.44", "142 In2Zn2 142 0.9 1.26 1.26", "143 In4 143 0.6 2.14 2.14", "145 In3Zn 145 1.2 0.25 0.08", "146 In2Zn 146 0.6 1.46 1.45", "147 In3Zn 147 1.3 1.74 1.74", "148 In4 148 1.0 1.75 1.73", "149 In2Zn2 149 1.1 1.28 1.10", "150 In3Zn 150 1.2 1.49 1.49", "151 In3Zn 151 0.7 1.80 1.80", "152 In3Zn 152 1.2 2.40 2.40", "153 In3Zn 153 1.4 0.36 0.36", "154 In4 93 1.6 0.64 0.38", "155 In4 116 2.5 1.03 2.74", "156 In3Zn 145 3.0 0.35 1.75", "157 In2Zn2 157 0.9 1.33 1.27", "158 In4 158 0.7 1.98 1.78", "159 In3Zn 159 0.7 1.53 1.36", "160 In4 160 1.0 0.77 0.62", "161 In2Zn 109 2.5 0.40 none", "162 InZn3 162 0.6 1.43 1.43", "163 In2Zn2 114 1.7 1.37 1.41", "164 In3Zn 164 1.0 3.23 3.23", "165 In4 145 2.7 0.10 0.69", "167 In2Zn2 167 1.0 1.40 1.02"], "after_a_plain_relaxation": {"mean_eV": 1.38, "standard_deviation_eV": 0.69, "mean_by_metals_eV": {"InZn2": "0.56 at 3 sites", "In2Zn": "1.15 at 9 sites", "In4": "1.29 at 21 sites", "In2Zn2": "1.36 at 16 sites", "In3": "1.43 at 8 sites", "In3Zn": "1.52 at 30 sites", "InZn3": "1.58 at 7 sites"}}}, "O_whose_plain_relaxation_failed_or_spanned_the_cell": {"In3Zn": 1}, "cell's_gap_eV": {"r²SCAN": 0.71}, "lowest_at_charge_+2": [{"site": "O 109 (InZn2)", "its_metals_in_the_perfect_film_(and_how_many_O_each_has)": "Zn at 1.86 Å (4 O), Zn at 1.97 Å (4 O), In at 2.10 Å (6 O)", "film's_change": {"furthest_move": "Zn by 2.01 Å", "move_over_0.5_Å": "2 Zn, 7 O and 2 In", "bonds_broken": "3 In–O and 2 Zn–O", "bonds_made": "2 In–O and 4 Zn–O"}, "atoms_within_3.5_Å_xyz": "O -0.31 1.70 -0.82; Zn 0.21 -0.21 2.07; O 1.02 1.44 1.87; O -0.24 -1.99 1.60; O -2.09 -1.17 -1.12; Zn 1.52 -1.11 -1.86; In -2.07 1.01 -1.50; O 2.77 0.05 -0.67; In 1.52 1.87 -1.91; In -0.88 -2.95 -0.16; O 0.70 -2.70 -1.37; In -0.12 3.10 0.71; O 0.89 0.22 -3.12; In 2.92 1.47 0.93; O -2.06 2.40 1.46"}, {"site": "O 109 (InZn2)", "its_metals_in_the_perfect_film_(and_how_many_O_each_has)": "Zn at 1.86 Å (4 O), Zn at 1.97 Å (4 O), In at 2.10 Å (6 O)", "film's_change": {"furthest_move": "Zn by 2.05 Å", "move_over_0.5_Å": "2 Zn, 8 O and 2 In", "bonds_broken": "5 In–O and 2 Zn–O", "bonds_made": "3 In–O and 4 Zn–O"}}, {"site": "O 109 (InZn2)", "its_metals_in_the_perfect_film_(and_how_many_O_each_has)": "Zn at 1.86 Å (4 O), Zn at 1.97 Å (4 O), In at 2.10 Å (6 O)", "film's_change": {"furthest_move": "O by 1.08 Å", "move_over_0.5_Å": "2 O and 2 Zn", "bonds_broken": "1 In–O", "bonds_made": "1 In–O and 2 Zn–O"}, "formation_energy_eV": {"r²SCAN": 1.08}}], "lowest_at_charge_0,_from_230_starts": [{"site": "O 112 (In2Zn2)", "trapped_electrons": {"of_the_highest_filled_level": "In with 5 O has 16% (and gains 0.50 e), In with 4 O has 12% (and gains 0.41 e)", "closest_of_those_metals": "In–In at 2.99 Å, against 3.45 in the perfect film"}, "film's_change": {"furthest_move": "Zn by 0.85 Å", "move_over_0.5_Å": "1 Zn", "bonds_made": "1 Zn–O"}, "formation_energy_eV": {"r²SCAN": 2.57}, "notes": ["Here, in r²SCAN and HSE06, the highest filled level lies over the conduction edge or within 0.3 eV of it, so in a larger cell the band may take its electrons.", "Converging it again in HSE06 moved an atom by 0.8 Å, to another structure, whose energy is the one given."]}, {"site": "O 161 (In2Zn)", "trapped_electrons": {"of_the_highest_filled_level": "In with 4 O has 18% (and gains 0.52 e), In with 5 O has 14% (and gains 0.45 e)", "closest_of_those_metals": "In–In at 2.80 Å, against 3.23 in the perfect film"}, "film's_change": {"furthest_move": "O by 1.37 Å", "move_over_0.5_Å": "3 O and 1 Zn", "bonds_broken": "1 In–O", "bonds_made": "3 In–O and 1 Zn–O"}, "formation_energy_eV": {"r²SCAN": 2.66}, "notes": ["Here, in r²SCAN, the highest filled level lies over the conduction edge or within 0.3 eV of it, so in a larger cell the band may take its electrons."]}, {"site": "O 161 (In2Zn)", "trapped_electrons": {"of_the_highest_filled_level": "In with 4 O has 20% (and gains 0.61 e), In with 4 O has 17% (and gains 0.47 e)", "closest_of_those_metals": "In–In at 2.78 Å, against 3.23 in the perfect film"}, "film's_change": {"furthest_move": "O by 0.82 Å", "move_over_0.5_Å": "3 O and 1 Zn", "bonds_made": "1 In–O and 1 Zn–O"}, "atoms_within_3.5_Å_xyz": "In 0.00 1.26 1.37; In 1.98 -0.41 0.36; O -2.47 0.09 0.11; Zn -1.91 -1.16 -1.33; O 2.31 0.03 -1.75; In -1.65 1.96 -1.43; O -1.04 2.91 0.35; O 1.88 -2.48 -0.67; O 0.28 2.37 -2.13; O 0.42 0.28 3.29; In 1.34 -1.71 -2.58; O -1.91 1.57 2.37; Zn -2.76 -0.19 2.06; O -0.73 -1.88 -2.80", "formation_energy_eV": {"r²SCAN": 2.79}}, {"site": "O 89 (In3)", "trapped_electrons": {"of_the_highest_filled_level": "In with 4 O has 17% (and gains 0.61 e), In with 4 O has 12% (and gains 0.49 e)", "closest_of_those_metals": "In–In at 3.12 Å, against 3.68 in the perfect film"}, "film's_change": {"furthest_move": "O by 0.70 Å", "move_over_0.5_Å": "1 O", "bonds_made": "1 In–O"}, "atoms_within_3.5_Å_xyz": "In 1.55 0.41 0.94; In -0.41 1.22 -1.35; In 0.15 -2.57 0.07; O 1.30 -1.65 1.65; O -2.35 1.31 -0.48; O 1.70 -1.97 -1.17; O -0.54 -0.27 -2.85; Zn -1.95 2.45 0.98; In 1.48 -0.83 -2.88; O 1.99 2.57 1.30; Zn -3.40 -0.38 -0.71", "formation_energy_eV": {"r²SCAN": 2.99}}], "level_(+2/0)_from_the_conduction_edge_eV": {"r²SCAN": 0.76}, "methods_agree_on_its_sign": true, "notes": ["The defect was undone at 50 minima of charge +2, and the film gained under 0.05 eV at each."], "run_times": ["rough r²SCAN relaxations of a search, in our DFT code, 114 runs (167 to 168 atoms): 47 to 2,453 s each on 4 vCPUs (AMD EPYC, Intel Xeon).", "relaxations with a learned potential, and not DFT, 2 runs (167 atoms): 81 to 93 s each on one shared H100.", "anneals by molecular dynamics, and relaxations with a learned potential, and not DFT, 2 runs (167 atoms): 353 to 375 s each on one shared H100.", "r²SCAN single points at the search's sites, with the search for lower states, in our DFT code, 6 runs (167 atoms): 85 to 116 s each on one H100.", "r²SCAN relaxation and single point, in our DFT code, 12 runs (167 to 168 atoms): 164 to 498 s each on 8 vCPUs (AMD EPYC, Intel Xeon).", "single points in HSE06, DD-PBE0, HISS, with the search for lower states, in our DFT code, 24 runs (167 atoms): 38 to 75 s each on one H100.", "HSE06 relaxation and single point, in our DFT code, 11 runs (167 atoms): 22 to 39 s each on one H100.", "single points in HSE06, DD-PBE0, HISS, with the search for lower states, in our DFT code (168 atoms): 50 s on one H200.", "HSE06 relaxation and single point, in our DFT code (168 atoms): 26 s on one H200.", "single points in r²SCAN, HSE06, DD-PBE0, HISS, with the search for lower states, in our DFT code (168 atoms): 145 s on one H200.", "single points in HSE06, with the search for lower states, in our DFT code (168 atoms): 40 s on one H200.", "the whole cell's rough r²SCAN force constants, by finite differences, in our DFT code, 20 runs (167 atoms): 134 to 178 s each on one H100.", "r²SCAN saddle search and single point, in our DFT code, 13 runs (167 atoms): 208 to 571 s each on 8 vCPUs (AMD EPYC, Intel Xeon).", "HSE06 saddle search and single point, in our DFT code, 13 runs (167 atoms): 28 to 54 s each on one H100.", "the molecule O₂ in each method, in our DFT code (2 atoms): 246 s on 8 vCPUs (AMD EPYC)."]}